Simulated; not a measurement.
{"formula": "Cu2HgSiSeS3", "space_group": "Cm", "property": "second-order optical susceptibility", "method": {"name": "r²SCAN perturbation theory to third order, for the electrons at low frequency with the ions held", "program": "The DFT code, with our own scripts for the figures over directions", "known_error": "The error of these figures isn't known, since our tests against measurement counted no such run."}, "notes": ["The response has local fields but no excitons, and keeps r²SCAN's own gap, which is about 0.6 eV on its k-mesh, though a mesh can miss the band edges.", "Copper's filled 3d levels lie too high in r²SCAN, which often makes the gap far too narrow, so the electrons' response may be several times too large.", "The values leave out spin–orbit coupling.", "The remaining notes are on the crystal's structure and ground state.", "r²SCAN puts Cu's and Ag's filled d levels too high, so such a compound's gap is typically 0.6 to 1.1 eV too narrow, and can close."], "caution": "Some of these results are doubtful; see the notes after them.", "structure": {"cell": {"a": 7.843, "b": 7.825, "c": 6.487, "beta": 126.53}, "sites": [["Cu", "4b", 0, 0.2352, 0], ["Hg", "2a", 0.4923, 0, 0.488], ["Si", "2a", 0.9786, 0, 0.4771], ["Se", "2a", 0.3418, 0, 0.7573], ["S", "2a", 0.8973, 0, 0.7409], ["S", "4b", 0.3579, 0.2832, 0.2236]], "relaxed_in": "r²SCAN", "starting_structure": "a calculated one from the Open Quantum Materials Database"}, "values": {"powder_d_pm_per_V": null, "largest_d_with_pump_and_harmonic_polarised_alike_pm_per_V": null}, "ground_state": {"method": "r²SCAN", "program": "dft", "energy_above_hull_meV_per_atom": 30, "magnetic_order": "none"}, "notes_on_the_results": {"notes": ["This run failed a check, so its figures are only in these notes, as calculated, and aren't given as values. In r²SCAN the least direct gap is only 0.59 eV, under our limit of 0.7 eV, below which a response of third order depends strongly on the gap, and may not be converged.", "d = χ⁽²⁾/2 in pm/V, with x along a, y along b and z normal to both: d₃₁ = +85.1, d₁₁ = +64.8, d₃₃ = +32.2, d₁₃ = +21.3, d₁₂ = +5.99, d₃₂ = +0.27, and symmetry gives the rest.", "Kurtz and Perry's root mean square over orientations, as for a powder, is 69.0 pm/V. With the pump and its harmonic polarised alike, d reaches 157 pm/V, at θ = 56° from z and φ = 0° from x.", "The electrons' refractive index at low frequency is 2.882 for light polarised at θ = 7° from z and φ = 180° from x; 2.983 along b; 3.089 at θ = 83° from z and φ = 0° from x (x lies along a, and z is normal to a and b). Miller's ratio, the powder's d over the cube of the mean susceptibility of 7.92, is 0.139 pm/V. The run bounds its own numerical error at 0.28 pm/V in an entry of d."]}, "run_times": {"this_property": ["r²SCAN DFPT Raman tensors and χ⁽²⁾ with their ground state (8 atoms, 4×4×4 k-mesh, 448-point k-mesh for the density and further k-points of its own for the field's response): 22 min on 16 vCPUs (AMD EPYC)."]}}